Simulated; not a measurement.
{"title": "Selective deposition: binding and first reactions of Mo(NMe₂)₄ [tetrakis(dimethylamido)molybdenum] on amorphous Si₃N₄ with 4.3 NH₂ and 4.3 NH per nm²", "notation": "A star marks what is bound to the surface. NMe₂ is dimethylamido.", "series": [{"series": "Selective deposition: Mo(NMe₂)₄ [tetrakis(dimethylamido)molybdenum] on each surface", "what_changes": "the surface"}, {"series": "Selective deposition: each precursor on amorphous Si₃N₄ with 4.3 NH₂ and 4.3 NH per nm²", "what_changes": "the precursor"}], "method": {"slab": "The slab was cut from a glass that learned NEP potentials quenched from the melt, and that r²SCAN+rVV10 relaxed to zero stress. Its lower part is held, and the cut bonds there are capped with H. The learned PET-MAD-S 1.6 annealed both the glass and the slab's top, and r²SCAN+rVV10 then chose among several forms. For this record DFT relaxed all but the 39 held atoms of the slab's 105 (Si₃₁N₄₆H₂₈), in a periodic cell of 10.73 by 10.87 Å at 87° (1.16 nm²) that is 32.5 Å high.", "dft": "Plane-wave PAW DFT, with a cutoff of 510 eV (around which the plane waves fade out), the Γ point alone, Gaussian smearing of 0.01 eV and a dipole correction. Each gas is one molecule in a box, at the same cutoff. Structures were converged on r²SCAN+rVV10's own forces, to 0.03 eV/Å unless a doubt says otherwise, by our optimiser, in which a learned potential only chooses the next point. Each energy is then a single point with a search for lower electronic states, magnetic ones included. The values in HSE06-D3(BJ), optB88-vdW, rev-vdW-DF2 and ωB97M-V are such single points on r²SCAN+rVV10's structures, and not those methods' own minima or saddles.", "search_for_poses": "Poses of the whole molecule were proposed by the learned potential PET-MAD-S 1.6.0 and another learned potential, from 240 starts and by brief heating. DFT relaxed 7 of the lowest. The bound state is the lowest that stayed whole, of those and of the reactions' own starts, and a lower one may exist.", "search_for_reactions": "The sorts of reaction were chosen by rule, from the molecule's groups and the face's sites. Each was searched with the potential PET-MAD (PET-MAD-S 1.6, learned from r²SCAN without spin), with D3(BJ) added, from many docked starts at a few sites of each kind and from the lowest poses, by climbing from half-made bonds and by driving them. A second search with a learned potential proposed further paths. DFT followed the likeliest paths of the likeliest sorts, going by their tops and by how firmly their products are held. A product is its own path's, and a lower one may lie at another site. A saddle has a negative curvature in DFT, and was followed down on both sides. No barrier was searched for between the gas, the bound state and a path's own start. A lower path, or another reaction altogether, may exist.", "warnings": "The optimiser's points go through the program's interface for dynamics, which can warn of a trajectory's energy whenever the search jumps to an unrelated structure. A real change of electronic state at a given structure shows against its single point, and is then listed as a doubt.", "states": "All of these are r²SCAN+rVV10's, unless a key names another method. An atom's number is its place in the cell, and a bonded neighbour is any atom within about 1.3 times the sum of the covalent radii, which at a saddle can be a mere contact. Energies count from the surface before the step, with any arriving gas far away. An imaginary wavenumber is from DFT's curvature along a direction that the optimiser's model gave, so its size is a lower limit. Atoms' moments are Hirshfeld's. A slab's gap and edges are those of the whole thin slab at its k-points, surface states and underside included, so they aren't the material's own. Where a molecule has no bound empty level, its LUMO is a state of its box. The dipole is the whole cell's, and is positive where its positive end is on top. Lists of vibrations hold the other atoms still, and so can give a smaller imaginary one. Positions are those of the molecule and the atoms that hold it, with the vacuum along +z."}, "known_errors": ["This method's transition states missed our check against measurements: r²SCAN+rVV10 put 18 of 19, mostly of small molecules on silicon and metals, lower against the gas than experiments do, and was off by 0.38 eV on average (76% of their mean size, or 3.7 decades in a rate at 250 °C), and rev-vdW-DF2 by 0.30 eV (59%). A second check judged r²SCAN+rVV10's mean errors by pass marks that we fixed beforehand. Its measurements are mostly of small molecules, and its desorptions mostly of weakly bound ones, near 200 K. The 55 free-energy barriers to desorption from metals were 22% off, mostly too high, which passes, but is no better than guessing one value for all (rev-vdW-DF2 was 30% off, mostly too low, and misses). Without Au and Ag r²SCAN+rVV10's error is 32%, which would miss. The 31 on bare oxides and graphite were 18% off, which passes (rev-vdW-DF2 was 29% off, and misses). The 20 prefactors of desorption were 1.5 decades off, mostly too high, which only just passes, but is no better than guessing one value for all. The 16 free-energy barriers to a first reaction on metals were 26% off, mostly too low, which misses (rev-vdW-DF2 was 26% off, mostly too low, and misses). The 14 free-energy barriers to a layer's decomposition on metals were 51% off, mostly too high, which misses, and is no better than guessing one value for all (rev-vdW-DF2 was 50% off, and misses). The worst was four times too high, in a perfect layer that left its fragments no free site, and 3 more layers gave no value. The 10 chances that a precursor reacts at a collision were 4.2 decades off, too high in 8, which misses, and is no better than guessing one value for all (rev-vdW-DF2 was 4.0 decades off, too high in 8, and misses). About half of those references are our estimates from the dose that saturates a face, whereas the calculation is for its best site. The 12 chances that H₂ or CH₄ reacts at a collision with a metal were 1.6 decades off, too high in 12, which passes (rev-vdW-DF2 was 1.0 decades off, too high in 10, and passes). The 43 full layers' densities were 27% off, which misses. On metals the outcome was right for 42 of 43 molecules that react on heating, and 18 of 27 that leave whole, which misses. Another 5 of its slowest cases hadn't ended. No rate was checked for a precursor of Mo, Ru or Hf, on a native oxide, or for any precursor on a layer.", "In r²SCAN+rVV10, 39 bound states moved by 0.02 eV on average (1% of the binding), and by 0.2 eV at most. The tops of 34 fastest reactions moved by 0.11 eV (11% of the barrier): four were lower by 0.1 to 0.5 eV, and three were higher, the worst by 0.8 and 1.2 eV. Once a slower reaction's top fell by 0.5 eV, which made it the fastest. Both searches share their potentials and their rules for sites, so they can miss the same path.", "Outside the rates, energies are electronic ones, extrapolated to no smearing, with no zero-point, thermal or entropy terms and no spin–orbit coupling. They hold for this slab and coverage, and the slab's size wasn't varied for this case.", "The face is one ideal slab, without steps, defects or impurities other than any that its description names, and it carries one such molecule in each cell.", "These are calculated steps on ideal slabs, and no forecast of whether or where a film grows, even where the methods agree. A rule that we built on such steps called 22 of 50 published cases of selective deposition rightly (44%), where always saying “no selectivity” gets 25.", "The Si₃N₄ slab isn't in its lowest form. The values here count from the slab as it was prepared, unless they say otherwise."], "doubts": ["This is one patch of 1.2 nm² of one glass, whose sites differ from each other and from other patches'. Its top has tetrahedra that share an edge, which may be unusually reactive.", "Some of these results are doubtful; see the notes after them."], "binding": {"reference": "The binding counts from another form of the surface, 0.02 eV below the prepared one in r²SCAN+rVV10, which was met in this search, so that the surface's own rearrangement isn't taken for binding. “The surface alone” below is that form, whose levels and dipole can differ from the prepared one's.", "value": {"quantity": "adsorption energy, which is negative where it binds. With its sign turned it's the barrier to desorption, if none lies in the way of adsorption", "eV": {"r²SCAN+rVV10": -0.83, "HSE06-D3(BJ)": -0.99, "optB88-vdW": -1.03, "rev-vdW-DF2": -0.71, "ωB97M-V": -0.95}, "agreement": "The slab's 5 methods with dispersion agree on the sign, and span 0.32 eV, or 39% of r²SCAN+rVV10's value."}, "relaxed_poses_above_the_lowest_in_r²SCAN+rVV10_eV": "0.00 (it reacted), 0.09 (it reacted), 0.58, 0.62, 0.82, 0.91, 1.08. These are the relaxations' own energies, before any search for a lower magnetic state.", "held_by": "no bond or hydrogen bond, going by distances", "shortest_distances_Å": {"its H to the face's H": 2.0}, "states": {"the surface alone": {"bonded_neighbours_Å": {"H90": "N72 1.01", "H98": "N97 1.01"}, "bader_charges_e": {"H90": 0.37, "H98": 0.37}, "gap_eV": {"r²SCAN+rVV10": 3.91, "HSE06-D3(BJ)": 4.6}, "band_edges_from_the_vacuum_eV": {"r²SCAN+rVV10": {"highest_filled": -4.76, "lowest_empty": -0.85}, "HSE06-D3(BJ)": {"highest_filled": -5.39, "lowest_empty": -0.79}}, "dipole_e_Å": 0.33}, "the free molecule": {"bonded_neighbours_Å": {"Mo106": "N108 1.94, N135 1.94, N117 1.94, N126 1.94", "H114": "C109 1.10", "H141": "C136 1.10"}, "bader_charges_e": {"Mo106": 1.87, "H114": -0.02, "H141": -0.02}, "homo_lumo_gap_eV": {"r²SCAN+rVV10": 1.8, "HSE06-D3(BJ)": 2.91}}, "the bound molecule": {"bonded_neighbours_Å": {"H90": "N72 1.01", "H98": "N97 1.01", "Mo106": "N126 1.94, N135 1.94, N117 1.95, N108 1.95", "H114": "C109 1.10", "H141": "C136 1.10"}, "bader_charges_e": {"H90": 0.37, "H98": 0.38, "Mo106": 1.87, "H114": -0.04, "H141": -0.03, "sum over the atoms from the gas": -0.01}, "gap_eV": {"r²SCAN+rVV10": 1.7, "HSE06-D3(BJ)": 2.7}, "dipole_e_Å": 0.36}}, "vibrations": {"method": "r²SCAN+rVV10, harmonic, with imaginary wavenumbers written as negative", "moving_atoms": "C8H24MoN4", "zero_point_energy_less_the_reactants_eV": 0.03, "wavenumbers_per_cm": [3100, 3085, 3083, 3076, 3074, 3073, 3072, 3067, 2997, 2992, 2983, 2976, 2974, 2967, 2966, 2953, 2944, 2935, 2935, 2930, 2927, 2917, 2914, 2905, 1503, 1500, 1496, 1495, 1486, 1484, 1482, 1481, 1480, 1479, 1476, 1472, 1469, 1462, 1462, 1456, 1442, 1440, 1435, 1432, 1415, 1414, 1411, 1406, 1261, 1257, 1253, 1250, 1177, 1164, 1163, 1152, 1139, 1132, 1126, 1125, 1089, 1087, 1085, 1081, 1045, 1045, 1044, 1038, 958, 949, 936, 935, 578, 568, 564, 549, 375, 362, 353, 346, 335, 322, 298, 290, 282, 274, 264, 257, 254, 245, 225, 219, 218, 206, 202, 163, 151, 135, 117, 113, 102, 97, 86, 83, 73, 54, 43, 37, 31, 18, 15]}, "positions_Å": "N72 0.86 8.76 13.86; H90 1.00 8.05 14.57; N97 1.20 4.81 14.00; H98 2.03 4.84 14.56; Mo106 4.60 7.69 17.26; C107 6.07 5.17 16.55; N108 4.99 6.08 16.22; C109 4.41 5.76 14.92; H110 6.84 5.14 15.77; H111 5.69 4.14 16.66; H112 6.53 5.46 17.50; H113 3.62 6.46 14.67; H114 4.00 4.74 14.94; H115 5.16 5.78 14.12; C116 5.41 10.30 15.89; N117 5.72 9.21 16.80; C118 7.09 9.30 17.28; H119 4.43 10.16 15.43; H120 6.15 10.39 15.08; H121 5.41 11.26 16.43; H122 7.26 10.25 17.81; H123 7.31 8.48 17.97; H124 7.82 9.27 16.45; C125 4.68 6.06 19.77; N126 4.92 7.34 19.14; C127 5.07 8.40 20.12; H128 3.80 6.08 20.44; H129 4.52 5.29 19.02; H130 5.54 5.76 20.39; H131 4.19 8.48 20.77; H132 5.21 9.36 19.62; H133 5.94 8.22 20.76; C134 2.11 9.38 17.29; N135 2.71 8.08 17.04; C136 1.72 7.01 17.12; H137 2.88 10.14 17.32; H138 1.57 9.40 18.25; H139 1.40 9.64 16.50; H140 2.18 6.05 16.90; H141 0.89 7.17 16.41; H142 1.26 6.96 18.12"}, "reactions": [{"sort": "exchange of its NMe₂ with the face's N–H", "equation": "N–H* + Mo(NMe₂)₄ → N–Mo(NMe₂)₃* + HNMe₂", "reacting_bonds": {"where_the_path's_search_began": "at an NH₂ bonded to one Si, with that group's own hydrogen", "bonds_to_form": ["H102–N117", "Mo106–N100"], "bonds_to_break": ["N100–H102"], "bonds_free_to_break_or_stay": ["Mo106–N117"]}, "outcome": "One saddle was found on the path. DFT relaxed another start at this site to a minimum with the by-product still adsorbed, and that gives the products on the surface. No way to it was joined.", "doubts": ["Some of these results are doubtful; see the notes after them."], "reference": "Its energies count from the prepared surface, unlike the binding's. A barrier from the bound molecule, and the rates, take each state from its own form of the surface, and the plain difference of the two states' energies is 0.02 eV larger.", "values": [{"quantity": "barrier, from the bound molecule to the highest saddle", "eV": {"r²SCAN+rVV10": 0.71, "HSE06-D3(BJ)": 0.79, "optB88-vdW": 0.75, "rev-vdW-DF2": 0.74, "ωB97M-V": 0.79}, "agreement": "The slab's 5 methods with dispersion span 0.08 eV, or 11% of r²SCAN+rVV10's value."}, {"quantity": "energy of the highest saddle, from the reactants apart", "eV": {"r²SCAN+rVV10": -0.12, "HSE06-D3(BJ)": -0.2, "optB88-vdW": -0.28, "rev-vdW-DF2": 0.03, "ωB97M-V": -0.16}, "agreement": "The slab's 5 methods with dispersion lie on both sides of zero, and span 0.31 eV, or 258% of r²SCAN+rVV10's value."}, {"quantity": "reaction energy with all the products on the surface, from the reactants apart", "eV": {"r²SCAN+rVV10": -0.69, "HSE06-D3(BJ)": -0.74, "optB88-vdW": -0.58, "rev-vdW-DF2": -0.18, "ωB97M-V": -0.69}, "agreement": "The slab's 5 methods with dispersion agree on the sign, and span 0.56 eV, or 81% of r²SCAN+rVV10's value."}, {"quantity": "reaction energy with the by-product in the gas, from the reactants apart", "eV": {"r²SCAN+rVV10": -0.39, "HSE06-D3(BJ)": -0.61, "optB88-vdW": -0.54, "rev-vdW-DF2": -0.31, "ωB97M-V": -0.53}, "agreement": "The slab's 5 methods with dispersion agree on the sign, and span 0.30 eV, or 77% of r²SCAN+rVV10's value."}, {"quantity": "desorption energy of the by-product, which includes the surface's relaxation afterwards, with no barrier searched for", "eV": {"r²SCAN+rVV10": 0.31, "HSE06-D3(BJ)": 0.13, "optB88-vdW": 0.04, "rev-vdW-DF2": -0.13, "ωB97M-V": 0.17}, "agreement": "The slab's 5 methods with dispersion disagree on the sign, and span 0.44 eV, or 142% of r²SCAN+rVV10's value."}], "notes": ["HSE06-D3(BJ)'s values are less sure, since the program warned of the saddle (dispersion reference change)."], "states": [{"state": "the path's start", "is": "a minimum", "energy_eV": -0.71, "lengths_Å": {"H102–N117": 2.42, "Mo106–N100": 3.61, "N100–H102": 1.01, "Mo106–N117": 1.96}, "bonded_neighbours_Å": {"N100": "H102 1.01, H101 1.01, Si64 1.73", "H102": "N100 1.01", "Mo106": "N135 1.94, N126 1.94, N108 1.95, N117 1.96", "N117": "C118 1.45, C116 1.46, Mo106 1.96"}, "bader_charges_e": {"N100": -1.57, "H102": 0.39, "Mo106": 1.87, "N117": -1.15, "sum over the atoms from the gas": -0.01}, "gap_eV": {"r²SCAN+rVV10": 1.6, "HSE06-D3(BJ)": 2.62}, "dipole_e_Å": 0.5}, {"state": "the saddle", "is": "a saddle", "energy_eV": -0.12, "lengths_Å": {"H102–N117": 1.24, "Mo106–N100": 2.47, "N100–H102": 1.35, "Mo106–N117": 2.14}, "angles_deg": {"N100–H102–N117": 148, "Mo106–N117–H102": 79, "H102–N100–Mo106": 65, "N117–Mo106–N100": 65}, "imaginary_wavenumber_per_cm": 1003, "bonded_neighbours_Å": {"N100": "H101 1.02, H102 1.35, Si64 1.72, Mo106 2.47", "H102": "N117 1.24, N100 1.35", "Mo106": "N108 1.93, N135 1.95, N126 1.95, N117 2.14, N100 2.47", "N117": "H102 1.24, C118 1.45, C116 1.45, Mo106 2.14"}, "bader_charges_e": {"N100": -1.72, "H102": 0.48, "Mo106": 1.88, "N117": -1.19}, "gap_eV": {"r²SCAN+rVV10": 1.38, "HSE06-D3(BJ)": 2.67}, "dipole_e_Å": 0.66}, {"state": "the path's end", "is": "a minimum", "energy_eV": -0.35, "lengths_Å": {"H102–N117": 1.02, "Mo106–N100": 2.23, "N100–H102": 2.15, "Mo106–N117": 2.24}, "bonded_neighbours_Å": {"N100": "H101 1.02, Si64 1.70, Mo106 2.23", "H102": "N117 1.02", "Mo106": "N108 1.92, N135 1.96, N126 2.00, N100 2.23, N117 2.24", "N117": "H102 1.02, C118 1.47, C116 1.47, Mo106 2.24"}, "bader_charges_e": {"N100": -1.76, "H102": 0.42, "Mo106": 1.91, "N117": -1.11}, "gap_eV": {"r²SCAN+rVV10": 1.39, "HSE06-D3(BJ)": 2.6}, "dipole_e_Å": 0.66}, {"state": "the surface after the step", "is": "a minimum", "lengths_Å": {"Mo106–N100": 1.99}, "bonded_neighbours_Å": {"N100": "H101 1.02, Si64 1.73, Mo106 1.99", "Mo106": "N108 1.92, N135 1.94, N126 1.95, N100 1.99"}, "bader_charges_e": {"N100": -1.69, "Mo106": 1.86}, "gap_eV": {"r²SCAN+rVV10": 1.41, "HSE06-D3(BJ)": 2.7}, "band_edges_from_the_vacuum_eV": {"r²SCAN+rVV10": {"highest_filled": -2.75, "lowest_empty": -1.34}, "HSE06-D3(BJ)": {"highest_filled": -3.65, "lowest_empty": -0.95}}, "dipole_e_Å": 0.54}, {"state": "the leaving gas", "is": "a molecule of C₂H₇N", "lengths_Å": {"H102–N117": 1.01}, "bonded_neighbours_Å": {"H102": "N117 1.01", "N117": "H102 1.01, C118 1.45, C116 1.45"}, "bader_charges_e": {"H102": 0.34, "N117": -1.03}, "homo_lumo_gap_eV": {"r²SCAN+rVV10": 5.15, "HSE06-D3(BJ)": 5.6}}, {"state": "the products together on the surface", "bonded_neighbours_Å": {"N100": "H101 1.02, Si64 1.72, Mo106 2.10", "H102": "N117 1.02", "Mo106": "N108 1.93, N126 2.00, N135 2.04, N100 2.10, N117 2.41", "N117": "H102 1.02, C116 1.47, C118 1.48, Mo106 2.41"}, "bader_charges_e": {"N100": -1.73, "H102": 0.4, "Mo106": 1.97, "N117": -1.09}, "moments_muB": {"cell": 2.0, "Mo106": 1.6, "N135": 0.14}, "gap_eV": {"r²SCAN+rVV10": 1.46, "HSE06-D3(BJ)": 2.62}, "dipole_e_Å": 0.33}], "vibrations_at_its_top": {"method": "r²SCAN+rVV10, harmonic, with imaginary wavenumbers written as negative", "moving_atoms": "C8H26MoN5", "zero_point_energy_less_the_reactants_eV": -0.04, "wavenumbers_per_cm": [3451, 3142, 3120, 3093, 3088, 3088, 3078, 3054, 3027, 3022, 3018, 2998, 2996, 2990, 2983, 2978, 2965, 2965, 2949, 2946, 2938, 2937, 2930, 2926, 2926, 1676, 1563, 1501, 1496, 1495, 1494, 1490, 1484, 1482, 1479, 1478, 1476, 1473, 1471, 1470, 1466, 1462, 1453, 1445, 1442, 1435, 1433, 1423, 1419, 1410, 1407, 1257, 1253, 1251, 1246, 1183, 1169, 1167, 1163, 1151, 1138, 1130, 1124, 1100, 1091, 1083, 1077, 1066, 1061, 1032, 1031, 978, 954, 946, 939, 921, 725, 631, 581, 561, 552, 544, 490, 401, 383, 373, 357, 352, 325, 323, 309, 288, 268, 263, 244, 238, 227, 226, 216, 211, 208, 198, 180, 157, 151, 140, 136, 125, 115, 111, 103, 92, 77, 71, 60, 52, 41, 30, 18, -993]}, "positions_Å": {"the saddle": "Si64 7.86 7.49 12.59; N100 6.93 7.42 14.03; H101 6.10 6.86 13.86; H102 7.65 6.69 14.92; Mo106 6.79 8.19 16.37; C107 4.60 6.48 17.50; N108 5.07 7.32 16.41; C109 4.09 7.32 15.33; H110 4.39 5.46 17.13; H111 3.66 6.86 17.92; H112 5.34 6.42 18.30; H113 4.38 8.02 14.55; H114 3.12 7.64 15.72; H115 3.94 6.33 14.89; C116 8.11 5.42 16.83; N117 8.20 6.62 16.02; C118 9.55 7.10 15.83; H119 7.08 5.06 16.84; H120 8.42 5.61 17.87; H121 8.75 4.63 16.41; H122 9.54 7.98 15.18; H123 10.04 7.38 16.78; H124 10.17 6.33 15.35; C125 8.10 8.37 19.10; N126 6.89 8.45 18.31; C127 5.79 8.92 19.13; H128 7.99 7.64 19.92; H129 8.94 8.06 18.49; H130 8.35 9.33 19.57; H131 5.59 8.24 19.98; H132 4.87 9.01 18.54; H133 6.01 9.91 19.57; C134 8.05 10.75 16.35; N135 6.87 10.07 15.83; C136 5.68 10.89 15.84; H137 8.89 10.05 16.44; H138 7.86 11.19 17.35; H139 8.37 11.55 15.68; H140 4.82 10.32 15.50; H141 5.80 11.75 15.16; H142 5.47 11.29 16.85", "the surface after the step": "Si64 7.90 7.50 12.56; N100 6.98 7.45 14.02; H101 6.48 6.55 14.05; Mo106 7.13 8.19 15.86; C107 4.75 6.79 16.90; N108 5.30 8.05 16.40; C109 4.22 8.92 15.97; H110 4.15 6.29 16.12; H111 4.08 6.96 17.76; H112 5.55 6.12 17.21; H113 4.62 9.86 15.58; H114 3.53 9.14 16.80; H115 3.63 8.45 15.17; C125 9.29 6.56 17.06; N126 8.01 7.19 17.28; C127 7.62 7.14 18.68; H128 9.26 5.50 17.35; H129 9.56 6.60 16.00; H130 10.10 7.03 17.65; H131 7.52 6.10 19.03; H132 6.67 7.65 18.83; H133 8.37 7.63 19.32; C134 9.23 10.06 15.72; N135 7.79 10.01 15.96; C136 7.30 11.16 16.70; H137 9.58 9.11 15.31; H138 9.78 10.27 16.65; H139 9.50 10.81 14.97; H140 6.25 11.03 16.92; H141 7.42 12.08 16.10; H142 7.85 11.30 17.64"}, "notes_on_the_results": {"doubts": ["The total spin changes on its way, and that crossing wasn't calculated.", "The single point of the path's end has a force of 0.31 eV/Å, where the run that made its structure had 0.03."]}}, {"sort": "a reaction in which the face's N–Si bond parts", "equation": "Mo(NMe₂)₄ → MoC₈H₂₄N₄*, with new covalent bonds, with further changes of bonds", "reacting_bonds": {"where_the_path's_search_began": "as in a pose that reacted while it was relaxed", "bonds_to_form": ["N135–Si62"], "bonds_to_break": ["N48–Si62"]}, "outcome": "One saddle was found on the path.", "doubts": ["Some of these results are doubtful; see the notes after them."], "reference": "Its energies count from the prepared surface, unlike the binding's. A barrier from the bound molecule, and the rates, take each state from its own form of the surface, and the plain difference of the two states' energies is 0.02 eV larger.", "values": [{"quantity": "barrier, from the bound molecule to the highest saddle", "eV": {"r²SCAN+rVV10": 1.44, "HSE06-D3(BJ)": 1.58, "optB88-vdW": 1.52, "rev-vdW-DF2": 1.52, "ωB97M-V": 1.42}, "agreement": "The slab's 5 methods with dispersion span 0.16 eV, or 11% of r²SCAN+rVV10's value."}, {"quantity": "energy of the highest saddle, from the reactants apart", "eV": {"r²SCAN+rVV10": 0.61, "HSE06-D3(BJ)": 0.59, "optB88-vdW": 0.5, "rev-vdW-DF2": 0.81, "ωB97M-V": 0.47}, "agreement": "The slab's 5 methods with dispersion agree on the sign, and span 0.34 eV, or 56% of r²SCAN+rVV10's value."}, {"quantity": "reaction energy with all the products on the surface, from the reactants apart", "eV": {"r²SCAN+rVV10": -1.34, "HSE06-D3(BJ)": -1.28, "optB88-vdW": -1.44, "rev-vdW-DF2": -1.09, "ωB97M-V": -1.42}, "agreement": "The slab's 5 methods with dispersion agree on the sign, and span 0.35 eV, or 26% of r²SCAN+rVV10's value."}], "notes": ["HSE06-D3(BJ)'s values are less sure, since the program warned of the path's end (dispersion reference change)."], "states": [{"state": "the saddle", "is": "a saddle", "energy_eV": 0.61, "lengths_Å": {"N135–Si62": 2.46, "N48–Si62": 2.25}, "angles_deg": {"N48–Si62–N135": 147}, "imaginary_wavenumber_per_cm": 202, "bonded_neighbours_Å": {"N48": "Si31 1.72, Si61 1.80, Si62 2.25", "Si62": "N68 1.69, N56 1.76, N94 1.77, N48 2.25", "N135": "C134 1.46, C136 1.46, Mo106 2.10"}, "bader_charges_e": {"N48": -2.26, "Si62": 3.08, "N135": -1.19, "sum over the atoms from the gas": -0.01}, "gap_eV": {"r²SCAN+rVV10": 1.34, "HSE06-D3(BJ)": 2.57}, "dipole_e_Å": 0.53, "other_bonds_since_the_reactants": "N94–Mo106 formed"}, {"state": "the path's end", "is": "a minimum", "energy_eV": -1.34, "lengths_Å": {"N135–Si62": 1.81, "N48–Si62": 3.37}, "bonded_neighbours_Å": {"N48": "Si31 1.74, Si46 1.78, Si61 1.81", "Si62": "N68 1.71, N56 1.73, N94 1.76, N135 1.81", "N135": "C134 1.48, C136 1.48, Si62 1.81, Mo106 2.32"}, "bader_charges_e": {"N48": -2.38, "Si62": 3.19, "N135": -1.48, "sum over the atoms from the gas": -0.05}, "gap_eV": {"r²SCAN+rVV10": 1.34, "HSE06-D3(BJ)": 2.59}, "dipole_e_Å": 0.92, "other_bonds_since_the_reactants": "Si46–N48 and N94–Mo106 formed, and Si46–N55 parted"}], "notes_on_the_results": {"doubts": ["By the path's end, Si46–N55 parted too. The energies include that.", "The single point of the saddle has a force of 0.27 eV/Å, where the run that made its structure had 0.02.", "The single point of the path's end has a force of 0.11 eV/Å, where the run that made its structure had 0.02."]}}], "rates": {"about": "Rates are by transition-state theory, from each named method's energies on r²SCAN+rVV10's structures, with a value for each temperature. The spread is the range of the methods' logarithms. rev-vdW-DF2 and optB88-vdW are close kin, so their agreement shows little. Gases are ideal, with their translation, rigid rotation, symmetry number and spin. Calculated vibrations are r²SCAN+rVV10's harmonic ones, of the whole molecule and of the surface's light atoms that it engages. A small imaginary one counts as real, and any under 50 cm⁻¹ is raised to that. Estimated vibrations come from a rule of ours, which turns a gas's rigid motions into soft vibrations and is fitted to calculated ones, so their prefactors are only typical ones. On 919 calculated states, most of them outside that fit, it misses the free energy's thermal part by 12% on average (about 13-fold in a rate at 280 °C), and by far more with bulky ligands, so it's shifted to match a like calculated state where there is one. Every site is taken to cover 0.2 nm², to match the calculated one, to ignore its neighbours and to trap each molecule that strikes it while it's empty. Desorption follows from that by detailed balance. “At once” marks a constant over kT/h, about 10¹³ s⁻¹, where this theory fails and no spread is given. A reaction's rate is how fast an unreacted site is converted for good, if that were its only reaction. A product can fall back until its by-product leaves, or until a further step uses it up, which is assumed to take a second. Only the time that a site spends unreacted is counted, so a rate can exceed that step's. The rate includes the wait for a molecule, so it can't exceed the collisions, and methods that all reach that limit may still differ on the barrier. Tunnelling, other conformers and a weakly bound molecule's free gliding are left out, so the spread isn't the whole error. These are single steps on an ideal face, and not rates of growth.", "celsius": [150, 250, 350, 450], "gas_pressure_Pa": 10, "log10_collisions_with_a_site_per_second": [4.2, 4.1, 4.1, 4.1], "the_whole_molecule": {"vibrations": "calculated", "entropy_of_adsorption_J_per_mol_K_at_250_C_and_1_bar": -204, "desorption": {"log10_prefactor_per_second_at_250_C": 18.6, "arrhenius_activation_energy_eV_at_250_C": {"r²SCAN+rVV10": 0.73, "rev-vdW-DF2": 0.6, "optB88-vdW": 0.93, "HSE06-D3(BJ)": 0.88, "ωB97M-V": 0.85}, "log10_rate_constant_per_second": {"r²SCAN+rVV10": [9.9, 11.6, 12.7, "at once"], "rev-vdW-DF2": [11.4, 12.8, "at once", "at once"], "optB88-vdW": [7.5, 9.7, 11.1, 12.1], "HSE06-D3(BJ)": [8.0, 10.1, 11.4, 12.4], "ωB97M-V": [8.5, 10.4, 11.7, 12.6], "spread": [3.9, 3.1, null, null]}}, "log10_share_of_sites_taken_if_it_did_not_react": {"r²SCAN+rVV10": [-5.7, -7.4, -8.6, -9.4], "rev-vdW-DF2": [-7.2, -8.6, -9.6, -10.3], "optB88-vdW": [-3.4, -5.5, -7.0, -8.0], "HSE06-D3(BJ)": [-3.8, -5.9, -7.3, -8.3], "ωB97M-V": [-4.3, -6.3, -7.6, -8.6], "spread": [3.8, 3.1, 2.6, 2.3]}}, "reactions": [{"equation": "N–H* + Mo(NMe₂)₄ → N–Mo(NMe₂)₃* + HNMe₂", "vibrations": "calculated", "over_its_transition_state_from_the_bound_molecule": {"log10_prefactor_per_second_at_250_C": 11.9, "arrhenius_activation_energy_eV_at_250_C": {"r²SCAN+rVV10": 0.63, "rev-vdW-DF2": 0.65, "optB88-vdW": 0.67, "HSE06-D3(BJ)": 0.71, "ωB97M-V": 0.7}, "log10_rate_constant_per_second": {"r²SCAN+rVV10": [4.4, 5.8, 6.8, 7.5], "rev-vdW-DF2": [4.1, 5.6, 6.6, 7.3], "optB88-vdW": [3.9, 5.5, 6.5, 7.2], "HSE06-D3(BJ)": [3.5, 5.1, 6.2, 7.0], "ωB97M-V": [3.5, 5.1, 6.2, 7.0], "spread": [0.9, 0.7, 0.6, 0.5]}}, "log10_reverse_rate_constant_per_second": {"r²SCAN+rVV10": [7.0, 8.0, 8.7, 9.2], "rev-vdW-DF2": [11.3, 11.5, 11.6, 11.7], "optB88-vdW": [10.2, 10.6, 10.9, 11.1], "HSE06-D3(BJ)": [7.4, 8.3, 9.0, 9.4], "ωB97M-V": [7.5, 8.4, 9.0, 9.5], "spread": [4.3, 3.5, 2.9, 2.5]}, "desorption_of_its_by_product": "at once", "log10_chance_that_a_colliding_molecule_reacts_before_it_leaves": {"r²SCAN+rVV10": [-5.5, -5.7, -5.9, -5.9], "rev-vdW-DF2": [-7.3, -7.2, -7.1, -7.0], "optB88-vdW": [-3.6, -4.2, -4.6, -4.9], "HSE06-D3(BJ)": [-4.6, -5.0, -5.3, -5.4], "ωB97M-V": [-5.0, -5.3, -5.5, -5.7], "spread": [3.7, 3.0, 2.5, 2.1]}, "log10_rate_per_site_per_second_if_it_were_the_only_reaction": {"r²SCAN+rVV10": [-1.3, -1.6, -1.8, -1.9], "rev-vdW-DF2": [-3.1, -3.0, -3.0, -2.9], "optB88-vdW": [0.6, -0.1, -0.5, -0.8], "HSE06-D3(BJ)": [-0.4, -0.9, -1.1, -1.3], "ωB97M-V": [-0.8, -1.2, -1.4, -1.6], "spread": [3.7, 2.9, 2.5, 2.1]}}, {"equation": "Mo(NMe₂)₄ → MoC₈H₂₄N₄*, with new covalent bonds, with further changes of bonds", "vibrations": "calculated and estimated", "over_its_transition_state_from_the_bound_molecule": {"log10_prefactor_per_second_at_250_C": 11.9, "log10_rate_constant_per_second": {"r²SCAN+rVV10": [-4.9, -1.7, 0.5, 2.0], "rev-vdW-DF2": [-5.8, -2.4, -0.1, 1.5], "optB88-vdW": [-5.9, -2.5, -0.2, 1.5], "HSE06-D3(BJ)": [-6.6, -3.0, -0.6, 1.1], "ωB97M-V": [-4.6, -1.5, 0.7, 2.2], "spread": [2.0, 1.5, 1.3, 1.1]}}, "log10_rate_per_site_per_second_if_it_were_the_only_reaction": {"r²SCAN+rVV10": [-10.6, -9.1, -8.1, -7.4], "rev-vdW-DF2": [-13.0, -11.1, -9.7, -8.9], "optB88-vdW": [-9.3, -8.0, -7.2, -6.6], "HSE06-D3(BJ)": [-10.4, -9.0, -7.9, -7.4], "ωB97M-V": [-8.9, -7.8, -7.0, -6.5], "spread": [4.1, 3.3, 2.7, 2.4]}}]}, "notes_on_the_results": {"doubts": ["D3's coefficients for Mo switch near these structures, by a step of about 0.11 eV for each such atom, so HSE06-D3(BJ)'s values are less sure."]}, "run_times": ["placing of the adsorbate's starts, by geometry alone: 10 s on 4 vCPUs (Intel Xeon).", "relaxations with a learned potential, and not DFT, 2 runs (142 atoms): 2 to 55 s each on one shared H100.", "anneals by molecular dynamics, and relaxations with a learned potential, and not DFT, 3 runs (132 to 142 atoms): 32 to 64 s each on one shared H100.", "search for poses with the learned potential PET-MAD-S 1.6.0 and D3 (142 atoms): 1,567 s on 16 vCPUs (Intel Xeon).", "r²SCAN+rVV10 relaxation, with the learned potential PET-MAD choosing the steps, 15 runs (105 to 142 atoms): 31 to 358 s each on 16 vCPUs (AMD EPYC, Intel Xeon).", "r²SCAN+rVV10 single point, with a search for lower electronic states, 15 runs (105 to 142 atoms): 36 to 683 s each on 16 vCPUs (AMD EPYC, Intel Xeon).", "r²SCAN+rVV10 relaxation of a molecule in the DFT code, with the learned potential PET-MAD choosing the steps (37 atoms): 150 s on 16 vCPUs (AMD EPYC).", "r²SCAN+rVV10 single point of a molecule in the DFT code, with a search for lower electronic states (37 atoms): 86 s on 16 vCPUs (AMD EPYC).", "search for the step's paths with the learned potential PET-MAD and D3(BJ) (142 atoms): 6,904 s on 16 vCPUs (AMD EPYC).", "first guesses at the step's saddles with the learned potential PET-MAD and D3(BJ) (142 atoms): 732 s on 16 vCPUs (AMD EPYC).", "searches for saddles and their ends with a learned potential, and not DFT, 3 runs (142 atoms): 41 to 92 s each on one shared H100.", "turning groups about their bonds, with no energies: 4 s on 4 vCPUs (AMD EPYC).", "checks of the proposed structures with the learned potential PET-MAD and D3(BJ) (142 atoms): 792 s on 8 vCPUs (AMD EPYC).", "r²SCAN+rVV10 search for saddles and their ends in the DFT code, with the learned potential PET-MAD choosing the steps, 2 runs (142 atoms): 1,677 to 5,441 s each on 16 vCPUs (AMD EPYC).", "r²SCAN+rVV10 relaxation of a molecule in the DFT code, with the learned potential PET-MAD choosing the steps (10 atoms): 42 s on 8 vCPUs (AMD EPYC).", "r²SCAN+rVV10 single point of a molecule in the DFT code, with a search for lower electronic states (10 atoms): 34 s on 8 vCPUs (AMD EPYC).", "rev-vdW-DF2 single point of a molecule in the DFT code, with a search for lower electronic states (37 atoms): 50 s on 16 vCPUs (AMD EPYC).", "optB88-vdW single point of a molecule in the DFT code, with a search for lower electronic states (37 atoms): 51 s on 16 vCPUs (AMD EPYC).", "HSE06-D3(BJ) single point of a molecule in the DFT code, with a search for lower electronic states (37 atoms): 16 s on one H200.", "ωB97M-V single point of a molecule in the DFT code, with a search for lower electronic states (37 atoms): 31 s on one H200.", "rev-vdW-DF2 single point of a molecule in the DFT code, with a search for lower electronic states (10 atoms): 21 s on 8 vCPUs (AMD EPYC).", "optB88-vdW single point of a molecule in the DFT code, with a search for lower electronic states (10 atoms): 25 s on 8 vCPUs (AMD EPYC).", "HSE06-D3(BJ) single point of a molecule in the DFT code, with a search for lower electronic states (10 atoms): 25 s on 8 vCPUs (AMD EPYC).", "ωB97M-V single point of a molecule in the DFT code, with a search for lower electronic states (10 atoms): 67 s on 8 vCPUs (AMD EPYC).", "rev-vdW-DF2 single point, with a search for lower electronic states, 4 runs (105 to 142 atoms): 25 to 181 s each on 16 vCPUs (AMD EPYC, Intel Xeon).", "optB88-vdW single point, with a search for lower electronic states, 4 runs (105 to 142 atoms): 31 to 77 s each on 16 vCPUs (AMD EPYC).", "HSE06-D3(BJ) single point, with a search for lower electronic states, 3 runs (105 to 142 atoms): 13 to 19 s each on one H200.", "ωB97M-V single point, with a search for lower electronic states (105 atoms): 30 s on one H100.", "rev-vdW-DF2 single points on 4 structures in the DFT code, with a search for lower electronic states (142 atoms): 736 s on 16 vCPUs (AMD EPYC).", "optB88-vdW single points on 4 structures in the DFT code, with a search for lower electronic states (142 atoms): 620 s on 16 vCPUs (AMD EPYC).", "HSE06-D3(BJ) single points on 4 structures in the DFT code, with a search for lower electronic states (142 atoms): 99 s on one H200.", "ωB97M-V single points on 4 structures in the DFT code, with a search for lower electronic states (142 atoms): 273 s on one H200.", "rev-vdW-DF2 single points on 3 structures in the DFT code, with a search for lower electronic states (142 atoms): 446 s on 16 vCPUs (AMD EPYC).", "optB88-vdW single points on 3 structures in the DFT code, with a search for lower electronic states (142 atoms): 368 s on 16 vCPUs (AMD EPYC).", "HSE06-D3(BJ) single points on 3 structures in the DFT code, with a search for lower electronic states (142 atoms): 87 s on one H200.", "ωB97M-V single points on 3 structures in the DFT code, with a search for lower electronic states (142 atoms): 149 s on one H200.", "r²SCAN+rVV10 force constants by finite differences in the DFT code, 17 runs (37 to 142 atoms): 114 to 1,641 s each on 16 vCPUs (AMD EPYC, Intel Xeon).", "ωB97M-V single point, with a search for lower electronic states, 2 runs (105 to 142 atoms): 27 to 45 s each on one H200.", "r²SCAN+rVV10 force constants by finite differences in the DFT code (10 atoms): 487 s on 8 vCPUs (Intel Xeon).", "HSE06-D3(BJ) single point, with a search for lower electronic states (142 atoms): 239 s on 16 vCPUs (AMD EPYC).", "ωB97M-V single point, with a search for lower electronic states (142 atoms): 1,186 s on 16 vCPUs (Intel Xeon)."]}